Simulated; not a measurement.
{"formula": "BiSiTe3", "space_group": "P-31m", "property": "point defect", "of": {"defect": "interstitial H"}, "method": {"name": "HSE06 supercell at one k-point, with the atoms held where r²SCAN+rVV10 left them after a search in PBEsol, and corrected for its size", "program": "VASP 6.6.1, with our DFT code for the band gap and the permittivities, and pydefect 0.10.1 for the correction", "known_error": "Hydrogen's levels were 0.09 eV from measured ones on average in eight semiconductors."}, "notes": ["Charges from +1 to −1 were calculated, in a supercell of 50 atoms whose images lie 10.3 Å apart. There, at one mean-value k-point, away from Γ, VASP relaxed 13 defect structures with PBEsol, and then, with r²SCAN+rVV10, the best at each charge that the defect held. A relaxation stops, often at its first step in the second functional, once it is predicted to gain under 4 meV more in the first or 8 meV in the second, and that gain is counted. One that runs out of steps may have up to 50 meV left. The size correction (after Kumagai and Oba) uses a static permittivity of 10 to 34 by axis.", "Only its likeliest places were calculated, so a lower one may have been missed. Only the nearest neighbours are listed, so longer bonds may be left out.", "The remaining notes are on the crystal's structure and ground state.", "The ground state's two gaps alone don't show whether spin–orbit coupling has inverted the bands.", "Without spin–orbit coupling, the gap in r²SCAN+rVV10 of a compound of Pb, Bi or Po can be far wider than the real one, as it is in PbTe and Bi₂Te₃.", "With spin–orbit coupling a gap in r²SCAN+rVV10 is usually too narrow, unless the bands are inverted, so it needn't be nearer the real one than the gap without."], "structure": {"cell": {"a": 7.294, "c": 7.306}, "sites": [["Bi", "2c", "1/3", "2/3", 0], ["Si", "2e", 0, 0, 0.1584], ["Te", "6k", 0.3265, 0, 0.2725]], "relaxed_in": "r²SCAN+rVV10", "starting_structure": "a calculated one, made by putting other elements into a structure from the Materials Project or the Crystallography Open Database and relaxing it with the learned potential PET-OMat"}, "values": {"host_band_gap_eV": 1.18, "stable_charges": [1, -1], "transition_levels": [{"charges": "+1/-1", "above_valence_band_eV": 0.42, "below_conduction_band_eV": 0.75}]}, "ground_state": {"method": "r²SCAN+rVV10", "program": "our DFT code", "energy_above_hull_meV_per_atom": 0, "magnetic_order": "none"}, "notes_on_the_results": {"notes": ["VASP then ran HSE06 on three of the defect's structures and on the perfect cell, with the atoms held. Those are the states that were stable in r²SCAN or might become so, and the hybrid hasn't tested any other charge. The valence-band top is the perfect cell's highest level, moved by r²SCAN's step from its k-point to the true top, and the gap of 1.2 eV is HSE06's by our DFT code. These values leave out spin–orbit coupling, which narrows the ground state's gap by 0.71 eV.", "As the Fermi level rises through the gap, the defect's charge goes from +1 to −1. (+1/−1) lies 0.42 eV above the valence-band top and 0.75 eV below the conduction-band bottom. It takes more than one electron at once (negative U), and there the charge 0 lies 0.41 eV higher by a hydrogen-like estimate.", "Counting from the valence-band top, the study from r²SCAN+rVV10's energies, in the same gap, has (+1/−1) at 0.38 eV.", "At a charge of +1, it has 2 Te at 1.87 to 2.08 Å. At a charge of −1, it has 1 Si at 1.50 Å."]}, "run_times": {"this_property": ["Our DFT code, r²SCAN single point, 2 runs (10 atoms): 8 s (4×4×4 k-mesh) and 16 s (5×5×5 k-mesh) on 4 vCPUs (Intel Xeon).", "Our DFT code, r²SCAN single point with band energies, 3 runs (10 atoms, 4×4×4 k-mesh): from 8 s (bands at 10 k-points) to 12 s (bands at 34 k-points) on 4 vCPUs, summing to 29 s.", "Our DFT code, HSE06 single point with band energies (10 atoms, 4×4×4 k-mesh, bands at 2 k-points): 2.0 min on 16 vCPUs (Intel Xeon).", "Our DFT code, r²SCAN DFPT Γ-point phonons, permittivity and Born charges with their ground state (10 atoms, 81 k-points, 375-point k-mesh for the density and further k-points of its own for the field's response): 5.4 min on 4 vCPUs (AMD EPYC).", "pydefect, finite-size charge corrections, 15 runs: 2 to 3 s each on 4 vCPUs, summing to 36 s.", "Its runs, timed or not, include those on the perfect crystal, and the semilocal search for the defect's structures."]}}